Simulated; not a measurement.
{"formula": "CsAgFe2Br8", "space_group": "P-3", "property": "electric field gradients and quadrupole couplings", "method": {"name": "r²SCAN+U+rVV10 (U = 2.5 eV on Fe)", "program": "dft", "known_error": "In our tests on 74 crystals, none a known magnet or with a U, 83 quadrupole couplings lay typically 10% from the measured ones, but small ones can be far off, and in four salts with nearly degenerate d orbitals Fe's Mössbauer splittings were mostly 1.6 to 3 times too large."}, "notes": ["The gradients are for atoms at rest. Vzz is the tensor's principal value of largest size. A coupling is the size of eQVzz/h, for the isotope's tabulated quadrupole moment Q (Stone, IAEA, INDC(NDS)-0833, 2021). A site's number counts its element's sites in the structure's order.", "The gradients are those of the magnetic state, whose order, uneven filling of the orbitals or slight distortion can give a site a gradient or an asymmetry that the structure's symmetry forbids. Where it makes a site's atoms differ, the largest is given. An NQR line leaves out the hyperfine field of that order, which would split it.", "The remaining notes are on the crystal's structure and ground state.", "In our tests on five chlorides and bromides, the gap in r²SCAN with a U was up to 1.5 eV too narrow.", "r²SCAN+U+rVV10 can choose the wrong magnetic order, or give one to a crystal that really has none."], "values": {"sites": {"Cs": {"Vzz_1e21_V_per_m2": 0.36, "asymmetry": 0.05, "isotope": "133Cs", "quadrupole_coupling_size_MHz": 0.03, "highest_NQR_line_MHz": 0.006}, "Ag": {"Vzz_1e21_V_per_m2": -0.62, "asymmetry": 0.19}, "Fe": {"Vzz_1e21_V_per_m2": 0.51, "asymmetry": 0.11}, "Br1": {"Vzz_1e21_V_per_m2": 21.4, "asymmetry": 0.0, "Vzz_axis": "along c (towards a neighbouring Fe)", "isotope": "79Br", "quadrupole_coupling_size_MHz": 160, "highest_NQR_line_MHz": 79.8}, "Br2": {"Vzz_1e21_V_per_m2": 21.5, "asymmetry": 0.36, "Vzz_axis": "towards a neighbouring Fe", "isotope": "79Br", "quadrupole_coupling_size_MHz": 160, "highest_NQR_line_MHz": 81.9}}}, "structure": {"cell": {"a": 6.727, "c": 9.605}, "sites": [["Cs", "1a", 0, 0, 0], ["Ag", "1b", 0, 0, 0.5], ["Fe", "2d", "1/3", "2/3", 0.2532], ["Br", "2d", "1/3", "2/3", 0.0084], ["Br", "6g", -0.0054, 0.3356, 0.3262]], "relaxed_in": "r²SCAN+U+rVV10 (U = 2.5 eV on Fe)", "starting_structure": "a calculated one from the Alexandria database"}, "ground_state": {"method": "r²SCAN+U+rVV10", "program": "dft", "energy_above_hull_meV_per_atom": 3, "magnetic_order": "antiferromagnetic"}, "notes_on_the_results": {"notes": ["By Löwdin's projections, Br1's p orbital along the axis of Vzz holds 1.70 electrons, and the two across it 1.86 each on average; Br2's p orbital along the axis of Vzz holds 1.71 electrons, and the two across it 1.88 each on average. These counts move charge from anions to cations, so they compare only between sites with like neighbours, and to about 0.03 electron. In our tests an imbalance of under 0.2 electron followed the gradient poorly."]}, "run_times": {"this_property": ["r²SCAN+U+rVV10 single point with electric field gradients (24 atoms, 72 k-points, spin-polarised): 34 s on 16 vCPUs (AMD EPYC).", "r²SCAN+U+rVV10 single point (24 atoms, 72 k-points, spin-polarised): 93 s on 16 vCPUs (Intel Xeon).", "Together these used 34 vCPU-minutes."]}}